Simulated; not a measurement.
{"formula": "Ba2ScO3F", "space_group": "I4mm", "property": "lattice thermal conductivity", "of": {"temperature_K": 300}, "method": {"name": "the phonons' Boltzmann equation with three-phonon, four-phonon and isotope scattering, and wave-like tunnelling between branches, on forces from r²SCAN", "program": "The DFT code, phono3py 4.13 and FourPhonon 1.3, with our own scripts for the force constants", "known_error": "In our test of r²SCAN near 300 K on 44 crystals that are bonded in three dimensions, it lay typically 13% above single crystals' measured values and 50% above polycrystals', and one in ten was off by a factor of 2."}, "notes": ["The crystal is taken as perfectly ordered, and any mixing of its elements on one kind of site, as in a solid solution, would usually lower the conductivity, and greatly if their masses differ widely.", "The conductivity is a mean over directions, for the perfect lattice as it is at 0 K, whether or not that survives to this temperature.", "The force constants were fitted to the forces in 148 randomly displaced supercells, with Born charges found by perturbation theory with r²SCAN.", "The strongest bonds set the cubic forces' share, which says little of a loosely held atom.", "The carriers' medians are weighted by the heat that each mode carries, and that of the free path needn't be the product of the other two. These medians follow whichever modes still carry the heat, so more scattering can raise them.", "Branches are counted from the lowest at each wavevector.", "The phonons' mesh has 1,690 wavevectors, and a listed mode's share of the heat is that of all its equivalent wavevectors together. The modes nearest Γ also stand for the longer waves that the mesh misses, so their shares, and those of the lowest frequencies, depend on the mesh.", "Tunnelling between branches is in the conductivity, and is left out of the shares of the heat and of the medians.", "The grains' walls are taken to scatter every phonon. The values by axis within one grain have the bulk crystal's tunnelling.", "An element's sites are numbered in the order in which the structure lists them.", "Wavevectors q are in the reciprocal axes of the conventional cell.", "The remaining notes are on the crystal's structure and ground state.", "The gap in r²SCAN is typically 20 to 30% too narrow, by our tests."], "values": {"conductivity_W_per_m_K": 3.9, "conductivity_by_axis_W_per_m_K": {"a": 4.5, "b": 4.5, "c": 2.8}, "isotopically_pure_conductivity_W_per_m_K": 3.9, "conductivity_in_100_nm_grains_W_per_m_K": 2.8, "conductivity_by_axis_within_one_100_nm_grain_W_per_m_K": {"a": 3.4, "b": 3.4, "c": 1.6}, "frequency_below_which_heat_is_carried_in_100_nm_grains_cm-1": {"50%": 76, "90%": 348}, "percent_of_heat_by_the_lowest_three_branches_in_100_nm_grains": 53, "lattice_thermal_diffusivity_mm2_per_s": 1.8, "isochoric_heat_capacity_MJ_per_m3_K": 2.16, "heat_carriers": {"median_free_path_nm": 22, "median_speed_km_per_s": 2.6, "median_lifetime_ps": 7.8, "percent_of_heat_capacity_that_carries_half_the_heat": 1.0}, "frequency_below_which_heat_is_carried_cm-1": {"50%": 54, "90%": 324}, "percent_of_heat_by_frequency_cm-1": {"0 to 50": 45, "50 to 100": 25, "100 to 150": 6, "150 to 200": 2, "200 to 250": 3, "250 to 300": 6, "300 to 350": 8, "350 to 400": 4, "over 400": 3}, "percent_of_heat_by_branch": {"1": 26, "2": 22, "3": 19, "4": 2, "5": 5, "6": 1, "7 to 21": 26}, "modes_that_carry_the_most_heat": [{"branch": 1, "at": "q = (1/13, 0, 0)", "equivalent_wavevectors": 4, "frequency_cm-1": 16, "speed_km_per_s": 2.6, "lifetime_ps": 160, "percent_of_heat": 4.9}, {"branch": 3, "at": "q = (1/13, 0, 1/5)", "equivalent_wavevectors": 8, "frequency_cm-1": 40, "speed_km_per_s": 5.0, "lifetime_ps": 22, "percent_of_heat": 4.0}, {"branch": 3, "at": "q = (1/13, 0, 0)", "equivalent_wavevectors": 4, "frequency_cm-1": 34, "speed_km_per_s": 5.2, "lifetime_ps": 28, "percent_of_heat": 3.5}, {"branch": 1, "at": "q = (0, 0, 1/5)", "equivalent_wavevectors": 2, "frequency_cm-1": 13, "speed_km_per_s": 2.5, "lifetime_ps": 240, "percent_of_heat": 2.5}, {"branch": 2, "at": "q = (0, 0, 1/5)", "equivalent_wavevectors": 2, "frequency_cm-1": 13, "speed_km_per_s": 2.5, "lifetime_ps": 240, "percent_of_heat": 2.5}, {"branch": 2, "at": "q = (1/13, 0, 1/5)", "equivalent_wavevectors": 8, "frequency_cm-1": 24, "speed_km_per_s": 3.1, "lifetime_ps": 34, "percent_of_heat": 2.4}, {"branch": 2, "at": "q = (1/13, 0, 0)", "equivalent_wavevectors": 4, "frequency_cm-1": 21, "speed_km_per_s": 3.3, "lifetime_ps": 39, "percent_of_heat": 2.0}, {"branch": 1, "at": "q = (1/13, 0, 1/5)", "equivalent_wavevectors": 8, "frequency_cm-1": 23, "speed_km_per_s": 2.9, "lifetime_ps": 29, "percent_of_heat": 1.8}], "heat_capacity_weighted_anharmonic_linewidth_percent_of_frequency": 3.3, "cubic_forces_at_classical_thermal_displacements_percent_of_harmonic": 14, "four_phonon_percent_of_heat_carrying_phonons_scattering": 12, "tunnelling_percent_of_conductivity": 7}, "structure": {"cell": {"a": 4.148, "c": 13.523}, "sites": [["Ba", "2a", 0, 0, 0], ["Ba", "2a", 0, 0, 0.275], ["Sc", "2a", 0, 0, 0.6258], ["O", "2a", 0, 0, 0.4764], ["O", "4b", 0, 0.5, 0.1447], ["F", "2a", 0, 0, 0.8036]], "relaxed_in": "r²SCAN", "starting_structure": "a calculated one from the Materials Project"}, "ground_state": {"method": "r²SCAN", "program": "dft", "energy_above_hull_meV_per_atom": 0, "magnetic_order": "none"}, "notes_on_the_results": {"notes": ["The conductivity would be 15% higher without four-phonon scattering, and 1% lower in the relaxation-time approximation.", "Our own correction for the longest sound waves, which phono3py's mesh samples poorly, gives 11% of the conductivity.", "Tunnelling isn't calculated again for the mean values without four-phonon scattering, with one isotope of each element and in grains, but is held at 0.29 W/(m K).", "By the fitted force constants, the lowest optical mode at Γ is 84 cm⁻¹, moving the atoms mostly perpendicular to c, with 98% of its kinetic energy on Ba (56% on Ba1 and 42% on Ba2); and the lowest mode of the waves that double the cell, at the zone-boundary point q = (0, 0, 1), is 45 cm⁻¹, moving the atoms mostly perpendicular to c, with 73% of its kinetic energy on Ba (42% on Ba1 and 31% on Ba2), 12% on Sc and 12% on O.", "A separate calculation of its harmonic spectrum, by frozen waves, found no imaginary mode at its own wavevectors."]}, "run_times": {"this_property": ["Drawing of randomly displaced supercells: 1 s on 4 vCPUs (Intel Xeon).", "r²SCAN single point, 152 runs: from 8 s (21 atoms, 12 k-points) to 41 s (35 atoms, 12 k-points) on 4 vCPUs (AMD EPYC), summing to 44 min.", "r²SCAN DFPT permittivity and Born charges with their ground state (7 atoms, 72 k-points, further k-points of its own for the field's response): 20 s on 4 vCPUs (AMD EPYC).", "phono3py and FourPhonon, phonon Boltzmann transport with three-phonon scattering and randomly sampled four-phonon processes, after a fit of force constants to given forces (7 atoms, 1,690 three-phonon q-points): 3.9 min on 16 vCPUs (AMD EPYC).", "Together these used 4.0 vCPU-hours."]}}